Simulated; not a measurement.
{"formula": "Ca2SiO4", "space_group": "P2_1/c", "property": "surface energy and band edges", "of": {"face": "(1 0 -1)", "termination": "2 O, with O at 0.74 Å beneath it as cut"}, "method": {"name": "r²SCAN on a slab, with HSE06 for the band edges that are marked so", "program": "dft", "known_error": "In our tests on ten faces, ionisation energies were on average 0.4 eV off in HSE06 and 0.8 in r²SCAN, and up to 1.1 and 1.7 too low (MgO), and seven faces' affinities 0.3 and 0.4 eV off on average, and up to 0.9 and 1.2; the surface energy is untested."}, "notes": ["The band edges are the crystal's own, and leave out the face's states in the gap.", "The cut parts a slightly buckled plane of atoms, and a face that ends in the whole plane can have very different values.", "The cut breaks 25.6 Ca–O (2.35 to 2.88 Å) bonds per nm², for the two new faces together.", "The slab is bare and stoichiometric. A learned potential (PET-OMat) chose its cut and starting positions, from which r²SCAN relaxed it, with its middle held. A reconstruction may have been missed.", "The remaining notes are on the crystal's structure and ground state.", "A real form can lie above another if it is made at high pressure or temperature. DFT can also misrank two forms, as r²SCAN puts rutile above anatase, and hcp Co above bcc.", "The gap in r²SCAN is typically 20 to 30% too narrow, by our tests."], "caution": "Some of these results are doubtful; see the notes after them.", "structure": {"cell": {"a": 5.505, "b": 6.738, "c": 10.387, "beta": 117.03}, "sites": [["Ca", "4e", 0.017, 0.0023, 0.2985], ["Ca", "4e", 0.2952, 0.6562, 0.5688], ["Si", "4e", 0.3494, 0.2184, 0.5817], ["O", "4e", 0.1499, 0.1679, 0.1375], ["O", "4e", 0.2752, 0.1704, 0.9271], ["O", "4e", 0.2755, 0.5138, 0.0583], ["O", "4e", 0.3287, 0.7501, 0.3066]], "relaxed_in": "r²SCAN", "starting_structure": "a measured one from the Crystallography Open Database", "slab": {"atoms": 84, "thickness_A": 16.5, "surface_cell": {"a": 6.74, "b": 9.29, "gamma": 90.0}}}, "values": {"surface_energy_J_per_m2": 0.93, "ionisation_energy_eV": 6.15, "electron_affinity_eV": 0.51, "ionisation_energy_hse06_eV": 6.92, "electron_affinity_hse06_eV": 0.27, "gap_at_face_eV": 4.63, "empty_surface_states_below_conduction_bottom_eV": 1.01, "tensile_surface_stress_averaged_over_directions_N_per_m": -0.2, "outer_atoms_move_out_from_slab_middle_A": {"O": {"least": -0.23, "greatest": 0.0}}}, "ground_state": {"method": "r²SCAN", "program": "dft", "energy_above_hull_meV_per_atom": 14, "magnetic_order": "none"}, "notes_on_the_results": {"notes": ["Relaxing moves Ca atoms by up to 1.3 Å, so the values are of a face that has rearranged, and may no longer end as it was cut.", "The remaining notes are on the crystal's structure and ground state.", "The crystal lies 14 meV per atom above another structure of this formula, a measured one (COD 9014595) in space group Pnma."]}, "run_times": {"this_property": ["The learned potential PET-OMat, first guess at the structure, which DFT may not use (28 atoms): 11 s on 4 vCPUs (AMD EPYC).", "The learned potential PET-OMat, screening and relaxations of candidate slabs, 3 runs (at most 128 atoms): from 2.6 min (1 face) to 13 min (14 faces) on 16 vCPUs (AMD EPYC), summing to 19 min.", "r²SCAN relaxation in a fixed cell, 6 runs (cell with vacuum): from 21 s (56 atoms, 9 k-points, 5 steps) to 47 s (84 atoms, 9 k-points, 6 steps) on 16 vCPUs, summing to 3.1 min.", "r²SCAN single point, 8 runs (cell with vacuum): from 11 s (56 atoms, 6 k-points) to 38 s (84 atoms, 9 k-points) on 16 vCPUs, summing to 3.2 min.", "r²SCAN single point, 4 runs: from 14 s (28 atoms, 45 k-points) to 38 s (56 atoms, 6 k-points, cell with vacuum) on 4 vCPUs (AMD EPYC), summing to 85 s.", "r²SCAN single point with band energies, 3 runs (84 atoms, cell with vacuum): from 63 s (9 k-points, bands at 17 k-points) to 1.8 min (12 k-points, bands at 22 k-points) on 16 vCPUs (AMD EPYC), summing to 4.2 min.", "r²SCAN single point with band energies, 2 runs (28 atoms, bands at 1 k-point): 10 s (18 k-points) and 12 s (24 k-points) on 4 vCPUs (AMD EPYC).", "HSE06 single point (28 atoms, 18 k-points): 14 s on 16 vCPUs (AMD EPYC).", "HSE06 single point, 3 runs (56 atoms, cell with vacuum): from 7.5 min (6 k-points) to 16 min (4 k-points) on 16 vCPUs (AMD EPYC), summing to 31 min.", "Together these used 16 vCPU-hours.", "These runs were for 3 cuts of its faces together."]}}